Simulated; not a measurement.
{"what": "The passage of one C atom through monolayer 1H-WS₂ with no defect.", "series": ["Non-metal atoms through monolayer 1H-WS₂ with no defect (the atom changes)", "C atoms through openings in monolayer 1H-WS₂ (the opening changes)", "C atoms through sheets with no defect (the sheet changes)"], "method": "Plane-wave PAW DFT in VASP 6.6.1, with Gaussian smearing of 0.01 eV, and a correction of the energy for the cell's dipole. Structures, and every value that names no other method, are from r²SCAN+rVV10 on Γ alone, at its own lattice constant. Structures, paths and vibrations are on quicker settings (450 eV, coarser grids and softer datasets), and the values under energies are single points at 500 eV. At each minimum and top the next lower total moment was tried too. So was the next higher, if the free guest and the empty sheet have that much, if moments were opposed, or if the gap for turning a spin was under 1.2 eV. Where a low-lying state had two or more unpaired electrons on separate atoms, one start with those opposed was tried as well. The values of HSE06+D3(BJ), rev-vdW-DF2, RPBE+D3(0) are single points at those structures, from r²SCAN+rVV10's lowest spin state and any of another total within 0.4 eV, and not their own minima or saddles. D3 is added by the library dftd3, with no three-body term. Each value under energies includes the change that r²SCAN+rVV10 gave on a shifted 2×2 k-mesh. The periodic cell is neutral, with one guest, and the sheet free-standing, with no substrate or field. Spin is collinear, with no spin–orbit coupling. Energies are static, with no zero-point or thermal terms, except where they say so.", "search": "The learned potential PET-MAD-S 1.6 proposed the structures: it dropped the atom on up to ten spots of each face (or of one, where they're alike) and put it at 16 random places in the sheet, all within 2.4 Å of the cell's middle, and relaxed 7 ways through, of which 3 had their minima relaxed in DFT. The minima and tops given here were then relaxed in r²SCAN+rVV10, with every atom free and the cell fixed, by our own optimiser. A hop's images were roughly relaxed across it, each with a spring to its proposed place, and its saddle was then converged with no spring. A saddle's order was tested only in the guest's own vibrations. The atom was also dropped on any of the usual sites that those lacked in r²SCAN+rVV10 itself, and straight over the potential's best landing if that lay within the sheet and no other drop had reached it. The path is the lowest over all those hops, which may be joined through copies by symmetry. Hops that looked far lower than the highest weren't climbed. No path was tried on which the atom stays behind in place of one of the sheet's, or carries one away, so a lower route may exist.", "lab_check": "This kind missed its only measured barrier: r²SCAN+rVV10 gives 4.2 eV for H through flat graphene, four times the 1.0 eV that one lab infers for it (Sun et al., arXiv:1912.09220), perhaps of another process. H's binding to graphene is within 3% of a value inferred from its lifetime on graphite, and Si's bond in graphene's vacancy within 4% of its imaged length. Six of seven observed sites or moments are right. The exception is H on h-BN, which is seen on B in a thin film, and here rests unbonded. Nothing is checked for the chalcogenides, or for a barrier at a defect.", "known_errors": "The search can miss a lower path or minimum. Two random cases that were searched again, harder and from another seed, gave the same within 1 meV, which is too few to say how often. The cell's size is still untested for atoms. The other functionals are at the main one's lattice constant, so part of their spread is strain. In graphene and h-BN, RPBE gains about 0.8 eV for each Å by which the sheet's bonds lengthen in all, which can be most of a low barrier, and rev-vdW-DF2 a third of that. ", "definitions": "A minimum counts if the guest has pulled none of the sheet's atoms from its place, or else only where no other was found. A landing is the lowest such one that an atom dropped from that side relaxed into, which can lie within the sheet, or any lower one on the paths at over 2.1 Å from the middle on that side, if the way from there has the same top. A barrier is the path's top over that landing, so it leaves out the energy to get away again afterwards. The binding energy is the free atom's and the empty sheet's, less that of the deepest minimum that counts, which needn't lie on the path. A height is over the sheet's middle plane, as that lies about the atom.", "empty_sheet": {"cell": "W27S54", "lattice_constant_A": 3.175, "faces_are_alike": true, "widest_straight_channel_radius_to_the_nuclei_A": 1.83, "cell_moment_muB": 0, "gap_between_the_cells_levels_at_Γ_eV": {"r²SCAN+rVV10": 1.95, "HSE06+D3(BJ)": 2.32}}, "free_atom_moment_muB": {"r²SCAN+rVV10": 2.0, "HSE06+D3(BJ)": 2.0, "rev-vdW-DF2": 2.0, "RPBE+D3(0)": 2.0}, "outcome": "A trap lies on the path, out of which the atom has to climb about 3.7 eV in r²SCAN+rVV10, more than the barrier from above. The top isn't a saddle, but the lowest point nearby at which the states of 0 and 2 μB cross in r²SCAN+rVV10, so this path changes its total spin there, and no rate is given. Only those two were calculated there. Each functional's energy is the mean of the two, with the weights at which r²SCAN+rVV10's forces cancel, and the top's moments, gaps and charge are those of the state of 0 μB. ", "energies": {"barrier_from_above_eV": {"r²SCAN+rVV10": 0.97, "HSE06+D3(BJ)": 1.02, "rev-vdW-DF2": 0.71, "RPBE+D3(0)": 0.9}, "binding_energy_eV": {"r²SCAN+rVV10": 2.6, "HSE06+D3(BJ)": 2.79, "rev-vdW-DF2": 3.0, "RPBE+D3(0)": 2.49}, "top_over_the_free_atom_eV": {"r²SCAN+rVV10": -0.78, "HSE06+D3(BJ)": -0.7, "rev-vdW-DF2": -1.14, "RPBE+D3(0)": -1.0}, "top_over_the_deepest_minimum_eV": {"r²SCAN+rVV10": 1.82, "HSE06+D3(BJ)": 2.09, "rev-vdW-DF2": 1.87, "RPBE+D3(0)": 1.5}}, "agreement": {"barrier_from_above": "The 4 functionals span 0.31 eV (32% of r²SCAN+rVV10's value), and agree on the sign.", "binding_energy": "The 4 functionals span 0.51 eV (20% of r²SCAN+rVV10's value), and agree on the sign.", "top_over_the_free_atom": "The 4 functionals span 0.44 eV (56% of r²SCAN+rVV10's value), and agree on the sign."}, "landing_from_above": {"height_A": 3.25, "nearest_neighbours_A": {"S": [1.71]}, "moment_in_the_guest's_paw_sphere_muB": 0.72, "guest_bader_charge_e": -0.23, "largest_move_of_a_sheet_atom_A": 0.03, "cell_moment_muB": {"r²SCAN+rVV10": 2.0, "HSE06+D3(BJ)": 2.0, "rev-vdW-DF2": 2.0, "RPBE+D3(0)": 2.0}, "gap_between_the_cells_levels_at_Γ_eV": {"r²SCAN+rVV10": 1.67, "HSE06+D3(BJ)": 2.12}}, "deepest_minimum": {"height_A": 0.0, "nearest_neighbours_A": {"W": [2.02, 2.02, 2.02]}, "moment_in_the_guest's_paw_sphere_muB": 0.0, "guest_bader_charge_e": -0.72, "largest_move_of_a_sheet_atom_A": 0.19, "cell_moment_muB": 0, "gap_between_the_cells_levels_at_Γ_eV": {"r²SCAN+rVV10": 2.03, "HSE06+D3(BJ)": 2.42}}, "top_of_the_path": {"height_A": 2.56, "nearest_neighbours_A": {"S": [1.69], "W": [2.55]}, "moment_in_the_guest's_paw_sphere_muB": 0.0, "guest_bader_charge_e": -0.38, "largest_move_of_a_sheet_atom_A": 0.2, "cell_moment_muB": 0, "largest_opposed_moments_in_the_atoms'_spheres_muB": {"r²SCAN+rVV10": [0.16, -0.15], "HSE06+D3(BJ)": [0.18, -0.18]}, "gap_between_the_cells_levels_at_Γ_eV": {"r²SCAN+rVV10": 0.51, "HSE06+D3(BJ)": 0.94}, "energy_of_deforming_the_sheet_alone_eV": 0.23}, "lower_minimum_with_an_atom_of_the_sheet_out_of_its_place": {"under_the_deepest_that_counts_on_the_quicker_settings_eV": 1.73, "height_A": -1.21, "from_the_axis_A": 1.84, "nearest_neighbours_A": {"S": [1.63], "W": [2.18, 2.18, 2.19]}, "sheet_bonds_opened": ["S–W from 2.41 to 3.39 Å", "S–W from 2.41 to 3.38 Å", "S–W from 2.41 to 3.38 Å"]}, "path": {"about": "From above to below, in r²SCAN+rVV10 on the quicker settings and the coarser mesh. Energies count from the landing from above, and the images' include the smearing's entropy. Images are only roughly relaxed, on springs, and can lie a few per cent over a saddle. Of two humps in a hop that mirror each other only one was climbed.", "steps": [{"minimum_eV": 0.0, "height_A": 3.25, "nearest_neighbours_A": {"S": [1.71]}}, {"hop": "climbed", "top_eV": 0.96, "images_height_A": [3.25, 3.23, 3.18, 3.1, 2.97, 2.73, 2.56, 2.31, 2.11, 1.91, 1.7, 1.49], "images_eV": [0.0, 0.03, 0.11, 0.27, 0.54, 0.78, 0.96, 0.89, 0.82, 0.69, 0.48, 0.4], "images_cell_moment_muB": [2.0, 2.0, 2.0, 2.0, 2.0, 0.0, 0.0, 2.0, 2.0, 2.0, 2.0, 2.0], "its_top_is_a_crossing_of_the_states_of_muB": [0, 2]}, {"minimum_eV": 0.4, "height_A": 1.49, "nearest_neighbours_A": {"S": [1.8, 1.8, 1.8], "W": [2.06]}}, {"hop": "climbed", "top_eV": 0.66, "images_height_A": [1.49, 1.78, 1.69, 1.94, 1.87, 1.61, 1.45, 1.24, 1.15], "images_eV": [0.4, 0.53, 0.66, 0.48, 0.34, 0.33, -0.78, -2.06, -2.55], "images_cell_moment_muB": [2.0, 2.0, 0.0, 0.0, 0.0, 2.0, 0.0, 0.0, 0.0]}, {"minimum_eV": -2.55, "height_A": 1.15, "nearest_neighbours_A": {"S": [1.66], "W": [2.1, 2.1, 2.23]}}, {"hop": "climbed", "top_eV": 0.68, "images_height_A": [1.15, 0.8, 0.65, 0.0, -0.36, -0.59, -0.96, -1.21], "images_eV": [-2.55, -1.69, -0.5, 0.68, 0.34, -0.37, -1.9, -2.69], "images_cell_moment_muB": [0.0, 0.0, 0.0, 0.0, 0.0, 0.0, 2.0, 2.0]}, {"minimum_eV": -2.69, "height_A": -1.21, "nearest_neighbours_A": {"S": [1.63], "W": [2.18, 2.18, 2.19]}}, {"hop": "climbed", "top_eV": 0.8, "images_height_A": [-1.21, -1.2, -1.19, -1.39, -1.56, -1.7, -1.66, -1.57, -1.85, -2.06, -1.78, -1.49], "images_eV": [-2.69, -2.31, -2.1, -0.54, 0.42, 0.63, 0.76, 0.43, 0.67, 0.8, 0.54, 0.4], "images_cell_moment_muB": [2.0, 2.0, 0.0, 0.0, 2.0, 2.0, 2.0, 2.0, 2.0, 2.0, 2.0, 2.0], "its_dips_relaxed": [{"minimum_eV": 0.4, "height_A": -1.49, "nearest_neighbours_A": {"S": [1.8, 1.8, 1.8], "W": [2.06]}}]}, {"minimum_eV": 0.4, "height_A": -1.49, "nearest_neighbours_A": {"S": [1.8, 1.8, 1.8], "W": [2.06]}}, {"hop": "a copy of another by symmetry", "top_eV": 0.96, "images_height_A": [-1.49, -1.7, -1.91, -2.11, -2.31, -2.56, -2.73, -2.97, -3.1, -3.18, -3.23, -3.25], "images_eV": [0.4, 0.48, 0.69, 0.82, 0.89, 0.96, 0.78, 0.54, 0.27, 0.11, 0.03, 0.0], "images_cell_moment_muB": [2.0, 2.0, 2.0, 2.0, 2.0, 0.0, 0.0, 2.0, 2.0, 2.0, 2.0, 2.0], "its_top_is_a_crossing_of_the_states_of_muB": [0, 2]}, {"minimum_eV": 0.0, "height_A": -3.25, "nearest_neighbours_A": {"S": [1.71]}}]}, "structures": {"about": "Cartesian positions in Å, from r²SCAN+rVV10, of the guest and then of 24 of the sheet's atoms about its way.", "cell": [[14.286, 8.248, 0.0], [-14.286, 8.248, 0.0], [0.0, 0.0, 17.0]], "empty": ["W 4.76 -0.92 0.00", "W 3.17 1.83 0.00", "S 4.76 0.92 1.56", "S 4.76 0.92 -1.56", "W 0.00 1.83 0.00", "S 1.59 0.92 1.56", "S 1.59 0.92 -1.56", "S 0.00 3.67 1.56", "S 0.00 3.67 -1.56", "W 0.00 -3.67 0.00", "S 1.59 -4.58 1.56", "S 1.59 -4.58 -1.56", "W -1.59 -0.92 0.00", "S 0.00 -1.83 1.56", "S 0.00 -1.83 -1.56", "W 3.17 -3.67 0.00", "W 1.59 -0.92 0.00", "S 3.17 -1.83 1.56", "S 3.17 -1.83 -1.56", "S -3.17 -1.83 1.56", "S -3.17 -1.83 -1.56", "W -3.17 1.83 0.00", "S -1.59 0.92 1.56", "S -1.59 0.92 -1.56"], "landing_from_above": ["C 0.00 -1.84 3.25", "W 4.76 -0.92 0.00", "W 3.17 1.84 0.00", "S 4.76 0.92 1.56", "S 4.76 0.92 -1.56", "W 0.00 1.83 0.00", "S 1.59 0.92 1.57", "S 1.59 0.92 -1.57", "S 0.00 3.66 1.56", "S 0.00 3.66 -1.56", "W 0.00 -3.69 -0.01", "S 1.59 -4.59 1.56", "S 1.59 -4.59 -1.57", "W -1.61 -0.90 -0.01", "S 0.00 -1.83 1.54", "S 0.00 -1.83 -1.54", "W 3.17 -3.66 0.00", "W 1.61 -0.90 -0.01", "S 3.18 -1.83 1.56", "S 3.18 -1.83 -1.57", "S -3.18 -1.83 1.56", "S -3.18 -1.83 -1.57", "W -3.17 1.84 0.00", "S -1.59 0.92 1.56", "S -1.59 0.92 -1.57"], "deepest_minimum": ["C 0.00 0.00 0.00", "W 4.78 -0.94 0.00", "W 3.21 1.85 0.00", "S 4.78 0.91 1.56", "S 4.78 0.91 -1.56", "W 0.00 2.02 0.00", "S 1.64 0.94 1.56", "S 1.64 0.95 -1.56", "S 0.00 3.76 1.62", "S 0.00 3.76 -1.62", "W 0.00 -3.70 0.00", "S 1.60 -4.59 1.56", "S 1.60 -4.59 -1.56", "W -1.75 -1.01 0.00", "S 0.00 -1.89 1.56", "S 0.00 -1.89 -1.56", "W 3.21 -3.67 0.00", "W 1.75 -1.01 0.00", "S 3.26 -1.88 1.62", "S 3.26 -1.88 -1.62", "S -3.26 -1.88 1.62", "S -3.26 -1.88 -1.62", "W -3.21 1.85 0.00", "S -1.64 0.94 1.56", "S -1.64 0.95 -1.56"], "top_of_the_path": ["C 1.13 -1.19 2.59", "W 4.78 -0.92 0.00", "W 3.18 1.85 0.00", "S 4.78 0.93 1.55", "S 4.75 0.91 -1.56", "W 0.00 1.83 0.03", "S 1.60 0.98 1.60", "S 1.58 0.89 -1.51", "S 0.00 3.68 1.56", "S 0.00 3.65 -1.56", "W 0.00 -3.70 0.01", "S 1.59 -4.60 1.58", "S 1.60 -4.58 -1.55", "W -1.62 -0.89 0.01", "S -0.12 -1.90 1.70", "S 0.02 -1.82 -1.49", "W 3.17 -3.67 0.03", "W 1.59 -0.91 0.10", "S 3.23 -1.85 1.60", "S 3.15 -1.82 -1.51", "S -3.20 -1.83 1.56", "S -3.17 -1.83 -1.57", "W -3.18 1.84 0.00", "S -1.60 0.93 1.58", "S -1.58 0.92 -1.56"]}, "run_times": ["r²SCAN+rVV10 relaxations of the perfect sheet's unit in VASP, at eight lattice constants (3 atoms): 508 s on 32 vCPUs (AMD EPYC).", "r²SCAN+rVV10 relaxation in VASP, with any trials of other spin states, 13 runs (81 to 82 atoms): 286 to 8,031 s each on 32 vCPUs (AMD EPYC, Intel Xeon).", "a search for resting places and paths, by the learned potential PET-MAD-S 1.6 (82 atoms): 1,640 s on 8 vCPUs (AMD EPYC).", "r²SCAN+rVV10 relaxation of one image across its path, in VASP, 116 runs (82 atoms): 1,248 to 10,974 s each on 16 vCPUs (AMD EPYC, Intel Xeon).", "r²SCAN+rVV10 search for a saddle in VASP, which didn't settle, 10 runs (82 atoms): 1,801 to 22,431 s each on 32 vCPUs (AMD EPYC, Intel Xeon).", "r²SCAN+rVV10 search for the lowest crossing of two spin states, in VASP, 16 runs (82 atoms): 1,296 to 8,710 s each on 32 vCPUs (AMD EPYC, Intel Xeon).", "r²SCAN+rVV10 search for a saddle in VASP, with the guest's vibrations and any trials of other spin states there, 12 runs (82 atoms): 1,445 to 13,627 s each on 32 vCPUs (AMD EPYC, Intel Xeon).", "single points in VASP, with any trials of other spin states, by r²SCAN+rVV10, rev-vdW-DF2, RPBE+D3(0), 5 runs (81 to 82 atoms): 3,187 to 18,335 s each on 16 vCPUs (AMD EPYC, Intel Xeon).", "single points in VASP, with any trials of other spin states, by r²SCAN+rVV10, HSE06+D3(BJ), 5 runs (81 to 82 atoms): 1,791 to 8,061 s each on 32 vCPUs (AMD EPYC, Intel Xeon).", "single points in VASP, with any trials of other spin states, by r²SCAN+rVV10 (81 atoms): 520 s on 16 vCPUs (Intel Xeon).", "single points in VASP, with any trials of other spin states, by r²SCAN+rVV10, rev-vdW-DF2, RPBE+D3(0) (1 atoms): 652 s on 8 vCPUs (AMD EPYC).", "single points in VASP, with any trials of other spin states, by r²SCAN+rVV10, HSE06+D3(BJ) (1 atoms): 497 s on 8 vCPUs (AMD EPYC).", "single points in VASP, with any trials of other spin states, by r²SCAN+rVV10 (1 atoms): 150 s on 8 vCPUs (AMD EPYC)."]}